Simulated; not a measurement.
{"formula": "SrC2O4·H2O", "space_group": "P-1", "property": "electric field gradients and quadrupole couplings", "method": {"name": "r²SCAN", "program": "dft", "known_error": "In our tests on 74 crystals, 83 quadrupole couplings of various elements lay typically 10% from the measured ones, and within 25% four times in five, though small ones can be far off."}, "notes": ["The gradients are for atoms at rest. Vzz is the tensor's principal value of largest size. A coupling is the size of eQVzz/h, for the isotope's tabulated quadrupole moment Q (Stone, IAEA, INDC(NDS)-0833, 2021). A site's number counts its element's sites in the structure's order.", "Our tests had no ²H. Where water or a CH₃, NH₃ or NH₄ group turns, a measured coupling is an average, and can be far smaller.", "The remaining notes are on the crystal's structure and ground state.", "The gap in r²SCAN is typically 20 to 30% too narrow, by our tests."], "caution": "Some of these results are doubtful; see the notes after them.", "structure": {"cell": {"a": 6.501, "b": 6.518, "c": 6.522, "alpha": 77.93, "beta": 70.53, "gamma": 71.35}, "sites": [["Sr", "2i", 0.192, 0.1885, 0.4804], ["H", "2i", 0.283, 0.3131, 0.9918], ["H", "2i", 0.3262, 0.513, 0.0543], ["C", "2i", 0.0647, 0.0637, 0.0331], ["C", "2i", 0.3954, 0.6032, 0.5032], ["O", "2i", 0.0716, 0.0261, 0.2275], ["O", "2i", 0.1515, 0.1946, 0.8856], ["O", "2i", 0.2151, 0.572, 0.502], ["O", "2i", 0.3538, 0.357, 0.0824], ["O", "2i", 0.425, 0.7826, 0.5094]], "relaxed_in": "r²SCAN", "starting_structure": "a calculated one from the Materials Cloud three-dimensional crystals database, as copied in the data set Massive Atomic Diversity"}, "values": {"sites": {"Sr": {"Vzz_1e21_V_per_m2": 4.65, "asymmetry": 0.41, "isotope": "87Sr", "quadrupole_coupling_size_MHz": 34.3, "highest_NQR_line_MHz": 5.64}, "H1": {"Vzz_1e21_V_per_m2": 3.01, "asymmetry": 0.15, "isotope": "2H", "quadrupole_coupling_size_MHz": 0.208, "highest_NQR_line_MHz": 0.164}, "H2": {"Vzz_1e21_V_per_m2": 4.36, "asymmetry": 0.09, "isotope": "2H", "quadrupole_coupling_size_MHz": 0.301, "highest_NQR_line_MHz": 0.233}, "C1": {"Vzz_1e21_V_per_m2": 3.76, "asymmetry": 0.27}, "C2": {"Vzz_1e21_V_per_m2": 3.71, "asymmetry": 0.27}, "O1": {"Vzz_1e21_V_per_m2": -13.0, "asymmetry": 0.52, "Vzz_axis": "at 90° to its shortest bond (to C)", "isotope": "17O", "quadrupole_coupling_size_MHz": 8.02, "highest_NQR_line_MHz": 2.3}, "O2": {"Vzz_1e21_V_per_m2": -12.3, "asymmetry": 0.47, "Vzz_axis": "at 89° to its shortest bond (to C)", "isotope": "17O", "quadrupole_coupling_size_MHz": 7.64, "highest_NQR_line_MHz": 2.2}, "O3": {"Vzz_1e21_V_per_m2": -13.2, "asymmetry": 0.51, "Vzz_axis": "at 90° to its shortest bond (to C)", "isotope": "17O", "quadrupole_coupling_size_MHz": 8.18, "highest_NQR_line_MHz": 2.35}, "O4": {"Vzz_1e21_V_per_m2": -13.7, "asymmetry": 0.9, "Vzz_axis": "at 90° to the line to its nearest atom, an H", "isotope": "17O", "quadrupole_coupling_size_MHz": 8.48, "highest_NQR_line_MHz": 2.28}, "O5": {"Vzz_1e21_V_per_m2": -13.2, "asymmetry": 0.51, "Vzz_axis": "at 90° to its shortest bond (to C)", "isotope": "17O", "quadrupole_coupling_size_MHz": 8.18, "highest_NQR_line_MHz": 2.34}}}, "ground_state": {"method": "r²SCAN", "program": "dft", "energy_above_hull_meV_per_atom": 56, "magnetic_order": "none"}, "notes_on_the_results": {"notes": ["By Löwdin's projections, O3's p orbital along the axis of Vzz holds 1.81 electrons, and the two across it 1.50 each on average; O4's p orbital along the axis of Vzz holds 1.92 electrons, and the two across it 1.57 each on average; O5's p orbital along the axis of Vzz holds 1.81 electrons, and the two across it 1.50 each on average. These counts move charge from anions to cations, so they compare only between sites with like neighbours, and to about 0.03 electron. In our tests such counts followed large changes of a gradient, but not always those of about 10%.", "Where the asymmetry is near 1, Vzz's sign and axis say little."]}, "run_times": {"this_property": ["r²SCAN single point with electric field gradients (20 atoms, 175 k-points): 10 s on 16 vCPUs (AMD EPYC).", "r²SCAN single point (20 atoms, 175 k-points): 11 s on 16 vCPUs (AMD EPYC).", "Together these used 5.6 vCPU-minutes."]}}